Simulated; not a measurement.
{"formula": "TiNiAl2", "space_group": "P4/mmm", "property": "optical response and colour of a metal", "method": {"name": "r²SCAN", "program": "dft", "known_error": "In our tests on 21 metals, its reflectance near 633 nm missed the measured one by 4 percentage points in the median, but by 19 to 28 in copper, TiN and AuAl₂, and in an earlier test by 38 in VN."}, "notes": ["The spectrum is that of independent particles, without local fields or spin–orbit coupling. The free electrons' damping isn't calculated, but taken as 0.1 eV. The transitions between bands are smeared by 0.1 eV, and their lifetimes, which would smooth peaks and dips, are left out.", "A reflectance is a flat surface's at normal incidence, and the colour is that of its mirror reflection in daylight. They and ε are means over polarisations. The film is free-standing and has that mean ε, and the sunlight is AM1.5G. The sphere is far smaller than the wavelength, and a value for a range is a mean over photon energy.", "The lowest plasmon is taken as the first energy at which ε₁ rises through zero with an ε₂ under 2, or under 5 if that zero is sharp. The strongest peak of energy loss can lie far higher. Over 8 eV ε₁ often grazes zero, so the plasmon can be many eV wide, and another zero could have counted. Its energy hasn't been tested against measurement."], "structure": {"cell": {"a": 2.842, "c": 6.854}, "sites": [["Ti", "1a", 0, 0, 0], ["Ni", "1b", 0, 0, 0.5], ["Al", "2h", 0.5, 0.5, 0.2887]], "relaxed_in": "r²SCAN", "starting_structure": "a calculated one from the Alexandria database"}, "values": {"unscreened_plasma_energy_of_free_electrons_eV": 4.34, "least_unscreened_plasma_energy_over_polarisations_eV": 4.2, "polarisation_of_plasmon_and_onset": "none, as they are those of the mean ε", "lowest_plasmon_eV": 17.59, "interband_onset_eV": null, "reflectance_percent": {"450 nm": 47, "550 nm": 50, "633 nm": 55, "650 nm": 55}, "permittivity_at_633_nm": {"ε1": -1.7, "ε2": 19}, "interband_ε2": {"0.5 eV": 47, "0.75 eV": 45, "1 eV": 37, "1.25 eV": 25, "1.5 eV": 20, "2 eV": 18, "3 eV": 14, "5 eV": 8.9}, "plasmonic_quality_−ε1/ε2_at_633_nm": 0.09, "colour_CIELAB": {"L*": 76, "a*": 3, "b*": 3, "C*": 4}, "sunlight_absorbed_by_an_opaque_piece_percent": 43, "daylight_through_a_10_nm_film_percent": 28, "width_of_hyperbolic_range_eV": 0.0, "absorption_of_a_small_sphere_in_water_um2_per_um3": {"400 to 700 nm": 16, "700 to 1350 nm": 5.7}, "mean_interband_ε2_from_800_to_2500_nm": 35}, "ground_state": {"method": "r²SCAN", "program": "dft", "energy_above_hull_meV_per_atom": 14, "magnetic_order": "none"}, "notes_on_the_results": {"notes": ["The free electrons' plasma energy is 4.34 eV (4.2 across c and 4.6 along c). The mean ε₁ first rises through zero at 1.54 eV, but with an ε₂ of 21 that is too damped to count as a plasmon. The lowest zero that is sharp, or has little loss, is the plasmon at 17.59 eV.", "Up to 8 eV, the mean ε₂ of the transitions between bands has a local peak of 11 at 5.4 eV. It is already over 1 at 0.3 eV, the lowest energy that is looked at, so no onset is given. A clear window, in which it stays under 1 just above the plasmon, is looked for only where the plasmon lies under 5 eV.", "The absorption of a small sphere of it in water has no strong, clear peak between 0.5 and 5 eV, but rises to 47 μm² per μm³ by 5 eV. The sphere's plasmon needs ε₁ near −3.5 and a small ε₂.", "From 2.96 eV to 3.90 eV, ε₁ is negative for one polarisation and positive for another, and that is the widest of several such stretches. But to count as hyperbolic it has to be larger in size than ε₂ in both, and no such range is 0.05 eV wide. Within that stretch it comes nearest at 3.64 eV, where ε is 4.3 + 12i across c and −4.3 + 9.6i along c."]}, "run_times": {"this_property": ["r²SCAN single point with independent-particle optics (4 atoms, 1,024 k-points, 47 bands, k·p interpolation between the k-points): 36 s on 4 vCPUs (AMD EPYC)."]}}